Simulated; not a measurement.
{"film": "hydrogenated amorphous silicon carbide (SiC:H) with 42% H", "guest": "Ni", "charge": "0", "method": "Plane-wave PAW DFT in our DFT code, at Γ, in fixed periodic cells with one added atom of the guest. Many starts were proposed by a learned potential, and r²SCAN found every structure here, with a cutoff of 330 eV, coarse grids and a held total spin. Energies are single points at those structures, with a free spin and the program's search for lower electronic states, in r²SCAN, r²SCAN+rVV10 and PBEsol at 570 eV, and in HSE06 and DD-PBE0 at 510 eV. (The cutoffs are smooth, and the program's warnings quote their upper ends, 10% higher.) Another method may prefer another site, spin or path than r²SCAN's. DD-PBE0 is PBE0 with 1/ε∞ of exact exchange, here 0.24. A full shell with a wide gap was tested for a magnetic state only in r²SCAN. There is no spin–orbit coupling, and no thermal or zero-point term. A cell's highest filled and lowest empty Kohn–Sham levels are given where they lie at the guest, shifted for its images, which can put them outside the gap.", "cells": "The film is modelled by 5 periodic cells, with no surface, which were chosen from 12 for a low energy and a wide gap. Each was built from chosen groups, with no dangling bond, by Wooten, Winer and Weaire's bond switching on our own rough springs, at a chosen 1.95 g/cm³, so its chemistry is assumed, and a deposited film has more defects. The learned potential PET-MAD-S 1.6 then relaxed each, with or without a brief anneal, and kept whichever of 70 or more local disturbances lowered it, and r²SCAN+rVV10 relaxed it to zero stress. This record uses 3 of them.", "check_against_measurements": "This film and charge haven't been checked. In the method's main check, which it missed, singly charged ions' barriers in SiO₂ and As₂Se₃ were about a quarter too low. Six looser comparisons were from 56% too low to 31% too high, and four disputed or doubtful measurements were missed by factors of 2 to 9.", "known_errors": "Cells' barriers scatter by a median 21% of their mean. A missed chain leaves a barrier too high, and a missed site too low. Searched twice as hard from another seed, 11 barriers under 2.8 eV moved by a mean of 7% (37% at worst). Higher ones are usually too high: 11 moved by a mean of 12% (39% at worst), mostly downwards. The RPA, at r²SCAN's structures, differed from 113 full shells' barriers by a mean of 4%, and VASP's r²SCAN from 14 barriers by 1%. In cells four times as large, 9 barriers at charge +1 moved by a mean of 1.4%, and 3 other saddles weren't found again. Real films have rarer and deeper traps, and other defects, than a few small cells do.", "film_alone": {"atoms_in_a_cell": {"Si": 40, "C": 44, "H": 60}, "density_g_per_cm3": 1.98, "r²SCAN_permittivity_at_Γ_as_a_median_of_three_cells": {"static": 5.76, "optical": 4.25}, "gap_at_Γ_eV": {"r²SCAN": 3.09, "r²SCAN+rVV10": 3.06, "PBEsol": 2.67, "HSE06": 3.7, "DD-PBE0": 4.37}}, "definitions": "A cell's barrier is the highest top on the lowest chain of hops found that takes the guest from its lowest site to a site at least 10 Å away, and counts from the lowest site. The search, in r²SCAN, pulled the guest from the low sites in many directions, ran elastic bands between some of them, converged the saddles that mattered, and relaxed to both sides of each. The other methods were run only at the first site and r²SCAN's one or two highest tops, so they can miss their own highest. It's that atom's own barrier, with no field and no other defect. The charge is the whole cell's, and the barrier has no correction for its images. The film's strain energy is that of its atoms as they stand, with the guest taken away, over the untouched film. Its lasting change compares the last site with the first, each emptied and relaxed. Two of the film's atoms count as bonded up to 0.33 Å over their covalent radii's sum, unless both are Si, Ge, B or P and they share two or more N, O or C neighbours. A bond is listed as broken or made only if their distance also changes by over 0.5 Å, and a metal's contacts with metals, Si or Ge aren't listed.", "this_charge's_mean_energy_over_the_stablest_at_mid-gap_eV": {"r²SCAN": 0.0, "HSE06": 0.0}, "mean_barrier_eV": {"r²SCAN": 1.95, "r²SCAN+rVV10": 1.94, "PBEsol": 1.86, "HSE06": 1.83, "DD-PBE0": 1.83}, "methods_spread_percent_of_r²SCAN's": 6, "methods_agree_on_the_cells'_order": true, "rates": {"about": "log₁₀ of the rate a second of such a move, from each method's mean barrier, with an assumed prefactor of 10¹³ a second, no field, and the film and the charge unchanged. An error of 0.2 eV is 1.5 powers of ten at 400 °C.", "100 °C": {"r²SCAN": -13.3, "r²SCAN+rVV10": -13.2, "PBEsol": -12.1, "HSE06": -11.7, "DD-PBE0": -11.7, "r²SCAN's_slowest_and_fastest_cells": [-17.4, -9.7]}, "400 °C": {"r²SCAN": -1.6, "r²SCAN+rVV10": -1.5, "PBEsol": -0.9, "HSE06": -0.7, "DD-PBE0": -0.7, "r²SCAN's_slowest_and_fastest_cells": [-3.8, 0.4]}}, "by_cell": {"cell 1": {"search": "184 pulls and 10 bands met 87 sites and 18 converged saddles, in 7,665 force calls, of which the last 3,990 gained little or nothing.", "barrier_eV": {"r²SCAN": 2.25, "r²SCAN+rVV10": 2.24, "PBEsol": 2.13, "HSE06": 2.1, "DD-PBE0": 2.11}, "r²SCAN": {"lowest_site": {"film's_bonds_changed": {"broken": {"Si–H": 1}}, "neighbours_Å": "H 1.50, H 1.66, Si 2.09, Si 2.16, Si 2.23", "cell's_moment_μB": 0, "highest_filled_level": {"over_the_film's_valence_edge_eV": 0.34, "share_on_the_guest": 0.48}, "lowest_empty_level": {"over_the_film's_valence_edge_eV": 2.54, "share_on_the_guest": 0.14}, "film's_strain_energy_eV": 1.98, "atoms_within_3.6_Å_of_the_guest_xyz": "H 0.33 0.52 1.37; H 0.87 -1.39 -0.24; Si 0.48 -1.01 -1.77; Si 0.09 2.15 0.22; Si -1.31 1.02 -1.49; H -0.65 -2.22 0.63; H 2.32 -0.33 1.01; H -2.31 0.94 0.78; C -2.62 0.61 -0.22; C 1.76 2.63 -0.58; C -0.73 2.82 -1.45; C 3.13 0.39 1.08; C -0.92 -3.28 0.72; H -1.67 2.36 1.98; C -0.72 2.90 1.85; Si 3.19 1.46 -0.42; Si -3.37 -1.10 -0.08"}, "highest_top": {"distance_from_the_lowest_site_Å": 3.4, "film's_bonds_changed_since_then": {"made": {"Si–H": 1}}, "neighbours_Å": "H 1.71, Si 2.16, Si 2.20, Si 2.73", "cell's_moment_μB": 0, "highest_filled_level": {"over_the_film's_valence_edge_eV": 1.26, "share_on_the_guest": 0.72}, "film's_strain_energy_eV": 0.72, "atoms_within_3.6_Å_of_the_guest_xyz": "H -0.89 -1.23 0.80; Si -0.22 1.63 -1.40; Si -2.08 0.73 0.05; H 1.62 -1.48 0.29; C 2.30 -0.93 -0.38; C 1.27 2.26 -0.42; C -1.13 -2.30 0.58; H 2.03 -1.16 -1.41; Si 2.55 0.93 -0.19; H -2.29 0.40 1.49; H 1.43 -1.01 2.18; H -0.15 1.27 2.49; C -0.15 0.32 -2.82; H -0.23 -2.86 0.34; H 0.77 -0.25 -2.82; C -2.83 -0.59 -1.22; C 0.65 2.00 2.65; Si -1.86 -0.62 -2.84; Si 0.78 3.15 1.20; Si -2.56 -2.37 -0.64"}, "hops": [{"top_eV": 1.42, "neighbours_at_the_top_Å": "H 1.51, H 1.63, Si 2.45", "next_site_eV": 1.22, "neighbours_there_Å": "H 1.60, H 2.00, C 2.06, Si 2.27, Si 2.33", "guest_moves_Å": 2.5, "film's_largest_move_Å": 0.9, "lesser_sites_passed": 1}, {"top_eV": 2.25, "neighbours_at_the_top_Å": "H 1.71, Si 2.16, Si 2.20, Si 2.73", "next_site_eV": 1.25, "neighbours_there_Å": "C 1.98, C 2.07, Si 2.08, H 2.08, Si 2.18, Si 2.18", "guest_moves_Å": 2.6, "film's_largest_move_Å": 0.6}, {"top_eV": 1.87, "neighbours_at_the_top_Å": "H 1.74, H 1.81, H 2.07, Si 2.17", "next_site_eV": 1.24, "neighbours_there_Å": "H 1.78, C 1.97, H 2.02, H 2.12, Si 2.13", "guest_moves_Å": 4.5, "film's_largest_move_Å": 1.0, "lesser_sites_passed": 3}, {"top_eV": 1.78, "neighbours_at_the_top_Å": "H 1.68, H 1.76, H 2.09, H 2.09, Si 2.10", "next_site_eV": 0.75, "neighbours_there_Å": "H 1.52, C 1.94, H 1.97, Si 2.21", "guest_moves_Å": 1.6, "film's_largest_move_Å": 0.8}, {"top_eV": 1.92, "neighbours_at_the_top_Å": "H 1.53, H 1.63, H 1.73, C 2.47", "next_site_eV": 1.7, "neighbours_there_Å": "H 1.63, H 1.65, H 1.91, C 2.05, Si 2.54", "guest_moves_Å": 1.8, "film's_largest_move_Å": 1.0}, {"top_eV": 2.08, "top_is": "the highest point of a pull or a band, as no saddle converged", "neighbours_at_the_top_Å": "H 1.59, H 1.96, Si 2.07, C 2.09, Si 2.29", "next_site_eV": 2.02, "neighbours_there_Å": "H 1.58, H 1.61, C 2.56", "guest_moves_Å": 1.6, "film's_largest_move_Å": 0.4}], "film's_bonds_changed_at_the_end": {"made": {"Si–H": 1}}, "lasting_change_in_the_film_eV": 0.0}}, "cell 2": {"search": "160 pulls and 15 bands met 61 sites and 17 converged saddles, in 6,195 force calls, of which the last 3,949 gained little or nothing.", "barrier_eV": {"r²SCAN": 1.68, "r²SCAN+rVV10": 1.66, "PBEsol": 1.56, "HSE06": 1.5, "DD-PBE0": 1.5}, "r²SCAN": {"lowest_site": {"film's_bonds_changed": {"broken": {"Si–C": 1}}, "neighbours_Å": "C 1.90, C 1.94, Si 2.18, Si 2.25, Si 2.34", "cell's_moment_μB": 0, "lowest_empty_level": {"over_the_film's_valence_edge_eV": 2.21, "share_on_the_guest": 0.21}, "film's_strain_energy_eV": 1.87, "atoms_within_3.6_Å_of_the_guest_xyz": "C -1.22 1.16 -0.88; C 1.62 -1.00 -0.37; Si 0.08 -1.05 1.91; Si -0.39 1.67 1.45; Si 0.49 1.61 -1.63; H -2.03 -0.97 0.71; H 1.87 -1.93 0.14; Si 0.99 -1.33 -2.13; Si -1.89 -0.15 -2.08; C -1.74 -1.67 1.51; C 0.50 0.62 2.76; C -0.80 -1.71 -2.38; C 1.18 0.39 -2.90; H -1.81 1.86 1.82; Si 3.22 0.05 -0.24; Si 1.77 2.70 -0.13; C 2.97 1.62 0.77; C 0.57 3.30 1.29"}, "highest_top": {"distance_from_the_lowest_site_Å": 4.3, "film's_bonds_changed_since_then": {"made": {"Si–C": 2}}, "neighbours_Å": "H 1.51, H 1.61, H 1.74, Si 2.11", "cell's_moment_μB": 0, "highest_filled_level": {"over_the_film's_valence_edge_eV": 1.05, "share_on_the_guest": 0.67}, "film's_strain_energy_eV": 1.49, "atoms_within_3.6_Å_of_the_guest_xyz": "H -0.52 -0.89 -1.10; H 1.28 -0.41 0.89; H -0.76 1.48 -0.49; Si 0.74 0.09 -1.97; H -2.12 -0.55 0.76; Si -1.68 1.89 0.68; Si 2.62 -0.71 0.08; C -2.71 0.38 0.83; H 0.53 2.28 1.77; C 2.15 -1.24 -1.81; C -0.51 2.22 2.10; C 1.42 1.89 -2.02; H -0.06 -2.70 1.64; H -0.56 1.43 2.85; H 0.21 3.35 0.03; H 2.20 0.07 2.55; H 0.58 -1.81 2.96; C -0.31 0.04 -3.54; H -3.03 0.29 -1.88"}, "hops": [{"top_eV": 1.06, "neighbours_at_the_top_Å": "H 1.70, C 1.88, Si 2.14, Si 2.26, C 2.54", "next_site_eV": 0.5, "neighbours_there_Å": "C 1.90, H 1.92, C 1.93, Si 2.17, Si 2.26", "guest_moves_Å": 1.4, "film's_largest_move_Å": 0.9}, {"top_eV": 0.73, "neighbours_at_the_top_Å": "H 1.65, H 1.83, C 1.93, Si 2.27", "next_site_eV": 0.12, "neighbours_there_Å": "H 1.47, H 1.64, C 2.00, Si 2.09", "guest_moves_Å": 1.8, "film's_largest_move_Å": 1.0}, {"top_eV": 1.68, "neighbours_at_the_top_Å": "H 1.51, H 1.61, H 1.74, Si 2.11", "next_site_eV": 0.94, "neighbours_there_Å": "H 1.47, H 1.56, H 1.90, H 2.03, Si 2.18", "guest_moves_Å": 2.6, "film's_largest_move_Å": 0.9}, {"top_eV": 1.41, "neighbours_at_the_top_Å": "H 1.51, H 1.57, H 1.73, H 2.01", "next_site_eV": 1.05, "neighbours_there_Å": "H 1.91, H 1.92, H 1.93, H 1.95, H 1.97, Si 2.14, Si 2.18", "guest_moves_Å": 2.6, "film's_largest_move_Å": 1.2, "lesser_sites_passed": 1}, {"top_eV": 1.49, "neighbours_at_the_top_Å": "H 1.65, H 1.89, C 1.97, Si 2.15", "next_site_eV": 0.75, "neighbours_there_Å": "H 1.60, C 1.91, Si 2.15, Si 2.33", "guest_moves_Å": 3.0, "film's_largest_move_Å": 0.4, "lesser_sites_passed": 2}], "film's_bonds_changed_at_the_end": {"broken": {"Si–C": 1}, "made": {"Si–C": 1}}, "lasting_change_in_the_film_eV": 0.0}}, "cell 3": {"search": "205 pulls and 16 bands met 79 sites and 22 converged saddles, in 9,402 force calls, of which the last 3,804 gained little or nothing.", "barrier_eV": {"r²SCAN": 1.91, "r²SCAN+rVV10": 1.9, "PBEsol": 1.88, "HSE06": 1.88, "DD-PBE0": 1.89}, "r²SCAN": {"lowest_site": {"film's_bonds_changed": {"broken": {"Si–C": 1}}, "neighbours_Å": "C 1.92, C 2.00, Si 2.10, C 2.20, Si 2.31", "cell's_moment_μB": 0, "highest_filled_level": {"over_the_film's_valence_edge_eV": 0.13, "share_on_the_guest": 0.51}, "lowest_empty_level": {"over_the_film's_valence_edge_eV": 2.53, "share_on_the_guest": 0.24}, "film's_strain_energy_eV": 1.49, "atoms_within_3.6_Å_of_the_guest_xyz": "C -0.59 -1.77 -0.46; C 1.28 1.33 0.78; Si 1.81 0.36 -1.01; C -1.80 0.29 1.23; Si -0.30 1.24 1.93; Si -1.74 -1.63 0.93; Si -2.45 1.24 -0.31; Si 1.97 -0.12 1.94; C -2.01 0.34 -1.92; Si -1.25 -1.38 -2.11; H -1.23 1.00 -2.35; Si 0.87 -2.74 -0.06; C 2.00 -1.97 1.32; C 0.61 0.15 3.22; H 0.34 2.91 -1.69; H -0.97 3.29 -0.52; C 3.52 -0.09 -0.54; C 2.05 1.12 -2.72; H 1.77 -2.86 -1.25"}, "highest_top": {"distance_from_the_lowest_site_Å": 5.7, "film's_bonds_changed_since_then": {"broken": {"Si–C": 1}, "made": {"Si–C": 1}}, "neighbours_Å": "C 1.88, H 1.92, H 1.97, H 2.12, Si 2.17", "cell's_moment_μB": 0, "highest_filled_level": {"over_the_film's_valence_edge_eV": 0.92, "share_on_the_guest": 0.75}, "lowest_empty_level": {"over_the_film's_valence_edge_eV": 2.53, "share_on_the_guest": 0.28}, "film's_strain_energy_eV": 2.76, "atoms_within_3.6_Å_of_the_guest_xyz": "C 1.07 0.18 -1.54; H -0.26 1.80 0.64; H -1.72 -0.84 -0.45; H 0.50 0.49 2.00; Si 1.32 -1.50 0.84; H 0.54 1.00 -2.05; H 2.06 0.52 -1.26; H -1.65 -0.27 1.96; C 1.12 -0.34 2.35; Si -1.89 -1.45 -1.85; Si 1.08 -1.39 -2.49; Si -1.17 2.22 1.82; H 1.78 2.10 1.48; C -2.15 0.66 2.23; H -1.44 0.88 -2.75; H 2.11 0.12 2.44; C -0.35 -2.59 -2.10; H 1.87 2.78 -0.59; C 0.56 -3.23 0.95; H -1.41 2.83 -1.34; C 3.16 -1.58 0.43; H 3.51 -0.58 0.18; H -3.09 0.70 1.67"}, "hops": [{"top_eV": 1.75, "neighbours_at_the_top_Å": "H 1.83, C 1.98, Si 2.03, Si 2.25, C 2.58, Si 2.77", "next_site_eV": 1.05, "neighbours_there_Å": "H 1.67, H 1.84, C 1.90, Si 2.15, Si 2.34", "guest_moves_Å": 2.5, "film's_largest_move_Å": 0.5, "lesser_sites_passed": 2}, {"top_eV": 1.89, "neighbours_at_the_top_Å": "H 1.55, H 1.74, H 1.80, C 2.39, Si 2.40", "next_site_eV": 0.23, "neighbours_there_Å": "H 1.49, H 1.52, H 1.61", "guest_moves_Å": 2.5, "film's_largest_move_Å": 0.8}, {"top_eV": 1.82, "neighbours_at_the_top_Å": "H 1.61, H 1.62, C 2.02, Si 2.16", "next_site_eV": 1.63, "neighbours_there_Å": "H 1.71, H 1.81, C 1.91, Si 2.11", "guest_moves_Å": 2.0, "film's_largest_move_Å": 1.6}, {"top_eV": 1.91, "neighbours_at_the_top_Å": "C 1.88, H 1.92, H 1.97, H 2.12, Si 2.17", "next_site_eV": 1.47, "neighbours_there_Å": "H 1.48, H 1.66, H 2.08, Si 2.15", "guest_moves_Å": 1.9, "film's_largest_move_Å": 1.2, "lesser_sites_passed": 1}, {"top_eV": 1.79, "neighbours_at_the_top_Å": "H 1.44, H 1.90, H 2.10, Si 2.18", "next_site_eV": 0.96, "neighbours_there_Å": "H 1.53, H 1.55, H 1.65, H 1.90", "guest_moves_Å": 1.9, "film's_largest_move_Å": 0.6}, {"top_eV": 1.71, "neighbours_at_the_top_Å": "H 1.59, H 1.60, Si 2.24, C 2.32", "next_site_eV": 1.49, "neighbours_there_Å": "H 1.69, H 1.72, C 1.93, Si 2.15, Si 2.42", "guest_moves_Å": 3.1, "film's_largest_move_Å": 0.4, "lesser_sites_passed": 2}], "film's_bonds_changed_at_the_end": {"broken": {"Si–C": 1}, "made": {"Si–C": 1}}, "lasting_change_in_the_film_eV": 0.0}}}, "run_times": ["further relaxations at one charge, in r²SCAN at the searches' cutoff, in our DFT code, 3 runs (145 atoms): 85 to 91 s each on one H100.", "a stretch of the search for hops, in r²SCAN at the searches' cutoff, in our DFT code, 3 runs (145 atoms): 650 to 1,014 s each on one H100.", "bands that could complete a lower chain, in r²SCAN at the searches' cutoff, in our DFT code, 2 runs (145 atoms): 49 to 51 s each on one H100.", "single points in r²SCAN, with the search for lower states, in our DFT code, 9 runs (144 to 145 atoms): 123 to 546 s each on 8 vCPUs (AMD EPYC 9755).", "single points in r²SCAN, then r²SCAN+rVV10, then PBEsol, with the search for lower states, in our DFT code, 9 runs (145 atoms): 153 to 254 s each on 8 vCPUs (AMD EPYC 9755).", "single points in HSE06, then DD-PBE0, with the search for lower states, in our DFT code, 9 runs (145 atoms): 26 to 47 s each on one H100.", "relaxations of the film with the guest taken out, in r²SCAN at the searches' cutoff, in our DFT code, 3 runs (144 atoms): 137 to 184 s each on 4 vCPUs (AMD EPYC 9755)."]}